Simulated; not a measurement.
{"reaction": "GaCl2(NMe2) → GaCl2 + NMe2", "what": "Loss of NMe2 from dichloro(dimethylamido)gallium as a radical, in the gas", "ligands": {"NMe2": "dimethylamido"}, "about": "Each species is calculated as one uncharged molecule in vacuum, in its lowest form found, whatever its form in a real solid, liquid or vapour. Molecules are chosen to fill series, and some have never been made.", "series": ["Loss of NMe2 from MCl2(NMe2) as a radical, in the gas", "Loss of X from GaCl2X as a radical, in the gas", "Loss of NMe2 from Ga(NMe2)Z2 as a radical, in the gas", "Loss of NMe2 from Ga(NMe2)ₙCl₃₋ₙ as a radical, in the gas"], "method": {"program": "The DFT code, in Gaussian basis sets, with all electrons and scalar relativity (X2C).", "structures": "Shapes, conformers and spins were searched with the learned potential OrbMol-v2. The lowest few of each spin were then relaxed in PBE0-D3(BJ), which also gave the harmonic vibrations. That used x2c-TZVPPall on C and H, and the energies' basis on other atoms.", "energies": "Single points on those structures, each with a search for lower electronic states, in x2c-TZVPPall (quadruple zeta from K on) with added diffuse functions, and with no counterpoise correction. Open shells are unrestricted, and so is a singlet where that lowers it. Each species has the spin that is lowest in ωB97M-V, which is the main method. ωB97M(2) is a double hybrid.", "CCSD(T)": "On restricted Hartree–Fock orbitals, in x2c-TZVPPall, plus MP2's change on going to x2c-QZVPPall with added diffuse functions. Hf to Hg instead have cc-pwCVTZ-PP and cc-pwCVQZ-PP, with core potentials. The valence is correlated, with any shells just under it, and the rest is frozen. It isn't extrapolated to a complete basis.", "thermal_terms": "An ideal gas at 1 bar, of rigid rotors with PBE0-D3(BJ)'s unscaled harmonic vibrations. The entropy of modes under about 100 cm⁻¹ is damped by Grimme's formula. Only one conformer counts, so entropies and free energies of floppy molecules are rough. All the methods share these terms, and the spin–orbit shift.", "charges_and_bond_orders": "Intrinsic charges and spin populations come from the DFT code's own form of intrinsic atomic orbitals, and bond orders are Wiberg–Mayer indices in similar orbitals.", "spin_orbit_coupling": "Only degenerate radicals' first-order lowering is counted, from their PBE0 orbitals, or for a free atom from the DFT code's built-in PBE atom."}, "check_against_measurements": "This reaction counts as unchecked, as the check had too few cases like it. On 36 measured main-group bond enthalpies (nearly all to H, halogens or alkyls, and none of them to Ga or In), ωB97M-V is off by a mean of 10 kJ/mol (3.1%), and passes the marks that were set beforehand.", "check_of_the_search": "Of 139 random reactions that were searched again, with 2.5 times the effort and other random starts, 0 of 263 species and 2 of 32 saddles came out over 4 kJ/mol lower. The largest fall in a barrier was 41 kJ/mol (13%). The reaction enthalpies moved by a mean of 0.1 kJ/mol (0.04%). That leaves out 1 whose repeat hadn't ended.", "products_less_reactants": {"enthalpy_at_298_K_kJ_per_mol": {"ωB97M-V": 306.5, "PBE0-D3(BJ)": 294.1, "r²SCAN-D4": 283.3, "ωB97M(2)": 320.4, "CCSD(T)": 324.1}, "agreement": "The 5 values agree on its sign. They span 41 kJ/mol, or 13% of ωB97M-V's.", "its_parts_kJ_per_mol": {"ωB97M-V electronic energy": 319.3, "spin–orbit shift": 0.0, "PBE0-D3(BJ) zero-point energy": -14.9, "heating to 298 K": 2.0}, "PBE0-D3(BJ)_entropy_at_298_K_J_per_mol_K": 189, "ωB97M-V_Gibbs_energy_at_1_bar_kJ_per_mol": {"298 K": 250, "500 K": 211, "700 K": 173}, "D3(BJ)_dispersion's_part_of_PBE0's_value_kJ_per_mol": 10.7}, "the_broken_bond_in_PBE0-D3(BJ)": {"ligand": "NMe2", "distances_Å": {"Ga–N": 1.785}, "bond_order": 0.99, "relaxed_force_constant_N_per_m": 417, "ligand's_intrinsic_charge_e": -0.25, "ligand's_Bader_charge_e": -0.46, "electronic_energy_to_part_the_unrelaxed_fragments_kJ_per_mol": 309, "their_relaxation_afterwards_kJ_per_mol": {"the rest": -2, "the ligand": -2}}, "ceilings_on_the_rate": {"method": "A rough ceiling, as no path was searched: the equilibrium constant, times the rate at which the two products would rejoin if every collision of hard spheres 5 Å across did so, and at most kT/h. A barrier to rejoining, a change of spin or the need to line up makes the real rate lower, perhaps by powers of ten. It's the forward rate alone, in the high-pressure limit, so a small molecule at a reactor's pressure can be far slower, and a surface far faster. The rates aren't checked against measurements, and an error of 10 kJ/mol changes one 8-fold at 300 °C. The methods share their entropies, whose error can be tenfold too, and isn't in the spread.", "200 °C": {"log10_of_the_rate_per_s": {"ωB97M-V": -14.1, "PBE0-D3(BJ)": -12.7, "r²SCAN-D4": -11.5, "ωB97M(2)": -15.6, "CCSD(T)": -16.0}, "spread_across_methods_in_powers_of_ten": 4.5, "in_ωB97M-V": {"set_by": "the products' parting", "ΔH_kJ_per_mol": 305, "log10_of_the_prefactor_of_exp(−ΔH/RT)_per_s": 19.6}}, "300 °C": {"log10_of_the_rate_per_s": {"ωB97M-V": -8.2, "PBE0-D3(BJ)": -7.1, "r²SCAN-D4": -6.1, "ωB97M(2)": -9.5, "CCSD(T)": -9.8}, "spread_across_methods_in_powers_of_ten": 3.7, "in_ωB97M-V": {"set_by": "the products' parting", "ΔH_kJ_per_mol": 304, "log10_of_the_prefactor_of_exp(−ΔH/RT)_per_s": 19.5}}, "400 °C": {"log10_of_the_rate_per_s": {"ωB97M-V": -4.1, "PBE0-D3(BJ)": -3.1, "r²SCAN-D4": -2.3, "ωB97M(2)": -5.2, "CCSD(T)": -5.5}, "spread_across_methods_in_powers_of_ten": 3.2, "in_ωB97M-V": {"set_by": "the products' parting", "ΔH_kJ_per_mol": 303, "log10_of_the_prefactor_of_exp(−ΔH/RT)_per_s": 19.4}}}, "species": [{"species": "GaCl2(NMe2)", "name": "dichloro(dimethylamido)gallium", "formula": "C2H6Cl2GaN", "spin": "singlet", "starts_relaxed": {"by the learned potential": 24, "by DFT, until clearly higher": 1}, "in_PBE0-D3(BJ)": {"bonds_to_the_centre": [{"ligand": "Cl", "count": 2, "distances_Å": {"Ga–Cl": 2.119}, "bond_order": 0.97, "relaxed_force_constant_N_per_m": 252, "ligand's_intrinsic_charge_e": -0.31}, {"ligand": "NMe2", "count": 1, "distances_Å": {"Ga–N": 1.785}, "bond_order": 0.99, "relaxed_force_constant_N_per_m": 417, "ligand's_intrinsic_charge_e": -0.25}], "angles_degrees": {"Cl–Ga–Cl": [119], "Cl–Ga–N": [121]}, "centre's_charge_e": {"intrinsic": 0.86, "Bader": 1.62}, "dipole_moment_D": 2.67, "highest_filled_level_eV": -6.91, "orbital_gap_eV": 5.74, "zero_point_energy_kJ_per_mol": 222.9, "entropy_at_298_K_J_per_mol_K": 392, "strongest_harmonic_infrared_bands_[cm⁻¹,km/mol]": [[449, 92], [1021, 109], [1243, 71], [2996, 173], [3036, 73]], "atoms_Å": "Ga 0.000 0.000 0.000; Cl 0.523 0.284 2.033; Cl -2.050 -0.072 -0.530; C 0.964 -0.369 -2.643; N 1.266 -0.175 -1.246; C 2.675 -0.132 -0.941; H -0.113 -0.392 -2.809; H 1.384 -1.314 -3.010; H 1.384 0.441 -3.254; H 3.170 -1.067 -1.232; H 2.836 0.017 0.127; H 3.170 0.688 -1.476"}}, {"species": "GaCl2", "name": "gallium dichloride", "formula": "Cl2Ga", "spin": "doublet", "⟨S²⟩_in_ωB97M-V": 0.754, "starts_relaxed": {"by the learned potential": 8, "by DFT, until clearly higher": 3}, "in_PBE0-D3(BJ)": {"bonds_to_the_centre": [{"ligand": "Cl", "count": 2, "distances_Å": {"Ga–Cl": 2.154}, "bond_order": 1.04, "relaxed_force_constant_N_per_m": 208, "ligand's_intrinsic_charge_e": -0.29}], "angles_degrees": {"Cl–Ga–Cl": [119]}, "centre's_charge_e": {"intrinsic": 0.58, "Bader": 1.1}, "centre's_intrinsic_spin_population": 0.69, "dipole_moment_D": 1.74, "highest_filled_level_eV": -7.15, "orbital_gap_eV": 2.98, "zero_point_energy_kJ_per_mol": 5.3, "entropy_at_298_K_J_per_mol_K": 302, "strongest_harmonic_infrared_bands_[cm⁻¹,km/mol]": [[113, 4], [363, 22], [412, 102]], "atoms_Å": "Ga 0.000 0.000 0.000; Cl -2.016 -0.518 0.554; Cl 1.107 -1.304 -1.309"}}, {"species": "NMe2", "name": "dimethylaminyl radical", "formula": "C2H6N", "smiles": "C[N]C", "spin": "doublet", "⟨S²⟩_in_ωB97M-V": 0.754}], "run_times": ["search over shapes, conformers and spins, with the learned potential OrbMol-v2, 3 runs (3 to 12 atoms): 11 to 36 s each on 4 vCPUs (AMD EPYC).", "PBE0-D3(BJ) relaxations and vibrations, in the DFT code, 3 runs (3 to 12 atoms): 16 to 170 s each on 4 vCPUs (AMD EPYC).", "single points in four functionals, with PBE0's charges and bond orders, in the DFT code, 3 runs (3 to 12 atoms): 21 to 93 s each on 4 vCPUs (AMD EPYC).", "CCSD(T) in a triple-zeta basis, and MP2 in a quadruple-zeta one, in the DFT code (12 atoms): 80 s on 16 vCPUs (AMD EPYC).", "CCSD(T) in a triple-zeta basis, and MP2 in a quadruple-zeta one, in the DFT code (3 atoms): 15 s on 4 vCPUs (AMD EPYC).", "CCSD(T) in a triple-zeta basis, and MP2 in a quadruple-zeta one, in the DFT code (9 atoms): 28 s on 8 vCPUs (AMD EPYC).", "PBE0-D3(BJ) single points of the two unrelaxed fragments, in the DFT code (3 atoms): 6 s on 4 vCPUs (AMD EPYC)."]}